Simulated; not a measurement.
{"formula": "Nb3Si", "space_group": "P4_2/n", "property": "dilute substitutional solute", "of": {"solute": "B", "on_the_site_of": "Si"}, "method": {"name": "r²SCAN supercell, relaxed in a fixed cell and corrected for its strain", "program": "dft", "known_error": "In pure non-magnetic metals, plain r²SCAN missed 22 measured heats of solution by 0.13 eV on average and up to 0.5, 32 changes of volume by 0.6 Å³ and up to 3.8, with transition metals' the worst, and 18 bindings with a vacancy by 0.07 eV and up to 0.2, and all three heats at saturation were 0.3 to 0.7 eV too high; no compound was checked."}, "notes": ["One atom of B took the place of one of Si in a supercell of 64 atoms that repeats every 10.4 Å, and the atoms were relaxed in the fixed cell."], "structure": {"origin_choice": 2, "cell": {"a": 10.227, "c": 5.206}, "sites": [["Nb", "8g", 0.0363, 0.5602, 0.2351], ["Nb", "8g", 0.1042, 0.2335, 0.0239], ["Nb", "8g", 0.153, 0.6652, 0.7157], ["Si", "8g", 0.0444, 0.2216, 0.5303]], "relaxed_in": "r²SCAN", "starting_structure": "a measured one from the Crystallography Open Database"}, "values": {"replaces": "Si", "heat_of_solution_from_its_element_eV": -1.17, "chemical_potential_of_the_replaced_atom_for_that_heat_from_its_element_eV": -1.97, "heat_of_solution_at_saturation_eV": 0.75, "change_of_volume_Å3_per_solute_atom": -7.9}, "ground_state": {"method": "r²SCAN", "program": "dft", "energy_above_hull_meV_per_atom": 11, "magnetic_order": "none"}, "notes_on_the_results": {"notes": ["Its heat of solution on Si is −1.17 eV, counted from α-rhombohedral B (space group R-3m), so dissolving it gives off heat. That is for the growth of the host that favours the solute most, with a chemical potential, counted from the element at 0 K, of −1.97 eV for Si, in equilibrium with elemental Nb and solid Nb₅Si₃ from the Materials Project. At saturation the heat on Si is 0.75 eV, with chemical potentials, counted from the elements at 0 K, of −1.93 eV for B and −1.97 eV for Si, in equilibrium with solid Nb₅Si₃ from the Materials Project and solid Nb₅SiB₂ from the Materials Project. The higher the heat at saturation, the less dissolves there. The other elements' sites weren't calculated, and may be cheaper.", "Relaxing moves the nearest atoms: 9 Nb by 0.01 to 0.16 Å inwards. The B ends 0.07 Å off the site, and as nearest neighbours has 9 Nb at 2.46 to 2.77 Å. By the cell's stress and the host's bulk modulus, each atom of B would shrink the crystal by 7.9 Å³, or 46% of a mean atom's volume. For the fixed cell's strain, 0.02 eV has been taken off its energy there. This state has no moments, and no run started with one on the solute.", "No site between the atoms was calculated, and B usually prefers one in a metal. The cell was relaxed again after the B had been pushed 0.3 Å off its place, so that no symmetry could hold it. That gained no more than 0.02 eV. A lower form may still have been missed. Zero-point motion and the entropy of vibrations are left out."]}, "run_times": {"this_property": ["Choice of a supercell: 3 s on 16 vCPUs (AMD EPYC).", "r²SCAN single point, 5 runs: from 27 s (32 atoms, 320 k-points) to 4.4 min (64 atoms, 160 k-points) on 16 vCPUs (AMD EPYC), summing to 9.0 min.", "r²SCAN relaxation in a fixed cell, 3 runs (64 atoms, 3×3×3 k-mesh): from 84 s (4 steps) to 1.9 min (5 steps) on 16 vCPUs (AMD EPYC), summing to 5.0 min.", "Together these used 3.8 vCPU-hours.", "Its runs, timed or not, include those on the perfect crystal, but not any shared ones behind its elements' energies and its competing phases."]}}